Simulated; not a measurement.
{"material": "β-Al₀.₇₅In₀.₅Ga₀.₇₅O₃/β-AlIn₀.₂₅Ga₀.₇₅O₃ on β-AlIn₀.₂₅Ga₀.₇₅O₃(−201)", "family": "junctions of β-Ga₂O₃'s alloys", "design": {"substrate": "beta-AlIn0.25Ga0.75O3", "face": "-201", "first": "beta-Al0.75In0.5Ga0.75O3", "second": "beta-AlIn0.25Ga0.75O3"}, "junction": "β-Al₀.₇₅In₀.₅Ga₀.₇₅O₃/β-AlIn₀.₂₅Ga₀.₇₅O₃ on β-AlIn₀.₂₅Ga₀.₇₅O₃(−201)", "structure": "β-gallia", "substrate": "β-AlIn₀.₂₅Ga₀.₇₅O₃", "face": "(−201)", "method": {"program": "dft", "version": "0.2.0 for most permittivities and relaxations of superlattices", "settings": "PAW at 520 eV. Each layer is relaxed in r²SCAN as a strained bulk crystal. Its band edges are those of a dielectric-dependent hybrid, which is PBE0 with its share of exact exchange set once to the inverse of the layer's electronic permittivity in r²SCAN. r²SCAN adds the shifts from a finer k-mesh and from spin–orbit coupling. The potentials at the atoms of an r²SCAN superlattice line up the two layers, whose middles are held while the interfaces relax, and the barriers are the mean of its two interfaces'."}, "check_against_measurements": {"summary": "The barrier for electrons was compared with 10 measured junctions of β-(Al,Ga)₂O₃ on β-Ga₂O₃ (Bhuiyan et al., 2020, 2021 and 2023; Wakabayashi et al., 2018), each a valence offset from photoemission plus measured gaps, with up to 52% Al, which was rounded to eighths. Its mean error was 0.07 eV in a value and 0.12 eV in a change between two junctions, but nine of the ten come from one laboratory and are uncertain by 0.15 to 0.2 eV, and four are on (100), which isn't offered here since its calculated value depends by up to 0.2 eV on where the alloy's cell is cut. The barrier for holes, on which the type of alignment rests, failed its check, and the face's effect, alloys with In or more Al, other substrates and the gaps are unchecked.", "properties": {"barrier for electrons": {"bar": "met", "least_change_taken_as_resolved": "0.2 eV"}}, "failed": {"barrier for holes": "an error in a change of 0.133 eV, against a bar of 0.06 and 0.125 for predicting no change"}}, "warnings": "An alloy is one small ordered cell, the interfaces are undoped, and the atoms don't vibrate. Whether a layer could be grown, or would relax its strain, separate or take another structure, is untested.", "definitions": "The barrier for electrons is the second layer's conduction edge less the first's, and that for holes is the first's valence edge less the second's. Of the four methods, the last is the result, and the only one that the check against measurements speaks of. The substrate only sets the lattice in the plane. Strain is positive under tension, against a lattice that in an alloy is interpolated linearly between calculated ones.", "barriers_from_the_first_layer_into_the_second_eV": {"r²SCAN": {"electrons": 0.39, "holes": 0.267}, "HSE06": {"electrons": 0.4, "holes": 0.279}, "dielectric-dependent hybrid": {"electrons": 0.449, "holes": 0.359}, "that hybrid with spin–orbit coupling": {"electrons": 0.449, "holes": 0.358}}, "calculated_alignment": "straddling (type I)", "layers": [{"material": "β-Al₀.₇₅In₀.₅Ga₀.₇₅O₃", "is_an_ordered_model_of_an_alloy": true, "strains_along_the_cell_vectors_in_the_plane_percent": [-2.18, -2.04], "principal_strains_in_the_plane_percent": [-2.18, -2.04], "strain_along_the_growth_percent": 2.16, "mean_bonds_A": {"In–O": 2.126, "Al–O": 1.959, "Al–O in tetrahedra": 1.795, "Ga–O in tetrahedra": 1.833}, "electronic_permittivity_r2scan": 3.53, "share_of_exact_exchange": 0.283, "orbitals_of_the_edges_r2scan": {"valence": {"O 2p": 0.971, "Al 3p": 0.011}, "conduction": {"O 2s": 0.271, "O 2p": 0.117, "In 5s": 0.23, "In 5p": 0.021, "Al 3s": 0.087, "Al 3p": 0.005, "Ga 4s": 0.261, "Ga 4p": 0.007}}, "gap_eV": {"r²SCAN": 2.815, "HSE06": 3.901, "dielectric-dependent hybrid": 4.961, "that hybrid with spin–orbit coupling": 4.963}, "structure_before_relaxing_A": {"symbols": ["O", "O", "O", "O", "O", "O", "O", "O", "O", "O", "O", "O", "In", "Al", "In", "Al", "Al", "Ga", "Ga", "Ga"], "cell": [[14.720552, 0.0, 0.0], [0.0, 3.021, 0.0], [3.500451, 0.0, 4.772158]], "positions": [[3.306253, 0.0, 1.035558], [10.666529, 1.5105, 1.035558], [13.06176, 0.0, 1.049875], [5.701484, 1.5105, 1.049875], [8.229013, 0.0, 1.264622], [15.589289, 1.5105, 1.264622], [9.99199, 0.0, 3.507536], [2.631714, 1.5105, 3.507536], [5.159243, 0.0, 3.722283], [12.519519, 1.5105, 3.722283], [14.91475, 0.0, 3.7366], [7.554474, 1.5105, 3.7366], [5.02599, 0.0, 0.028633], [12.386266, 1.5105, 0.028633], [13.195013, 0.0, 4.743525], [5.834737, 1.5105, 4.743525], [14.743376, 0.0, 1.837281], [7.3831, 1.5105, 1.837281], [3.477627, 0.0, 2.934877], [10.837903, 1.5105, 2.934877]]}, "structure_after_relaxing_A": {"symbols": ["O", "O", "O", "O", "O", "O", "O", "O", "O", "O", "O", "O", "In", "Al", "In", "Al", "Al", "Ga", "Ga", "Ga"], "cell": [[14.720552, 0.0, 0.0], [0.0, 3.021, 0.0], [3.430492, 0.0, 4.813163]], "positions": [[3.088119, 0.0, 1.103793], [10.882227, 1.5105, 0.9889], [13.198685, -0.0, 0.923613], [5.612308, 1.5105, 1.307725], [8.126839, 0.0, 1.349689], [15.499008, 1.5105, 1.310783], [10.009714, -0.0, 3.432988], [2.603629, 1.5105, 3.54085], [5.005598, 0.0, 3.927808], [12.518515, 1.5105, 3.512717], [15.043918, -0.0, 3.659444], [7.284641, 1.5105, 3.814773], [4.981804, -0.0, 0.031906], [12.553247, 1.5105, -0.045341], [13.180099, 0.0, 4.760262], [5.596712, 1.5105, 4.902301], [14.741992, -0.0, 1.848398], [7.282135, 1.5105, 1.979466], [3.437022, -0.0, 2.956613], [10.864226, 1.5105, 2.824944]]}}, {"material": "β-AlIn₀.₂₅Ga₀.₇₅O₃", "is_an_ordered_model_of_an_alloy": true, "strains_along_the_cell_vectors_in_the_plane_percent": [0.0, 0.0], "principal_strains_in_the_plane_percent": [-0.0, 0.0], "strain_along_the_growth_percent": 0.07, "mean_bonds_A": {"In–O": 2.129, "Al–O": 1.951, "Al–O in tetrahedra": 1.795, "Ga–O in tetrahedra": 1.839}, "electronic_permittivity_r2scan": 3.4, "share_of_exact_exchange": 0.294, "orbitals_of_the_edges_r2scan": {"valence": {"O 2p": 0.98, "Al 3p": 0.007}, "conduction": {"O 2s": 0.286, "O 2p": 0.091, "In 5s": 0.166, "Al 3s": 0.137, "Al 3p": 0.008, "Ga 4s": 0.296, "Ga 4p": 0.012}}, "gap_eV": {"r²SCAN": 3.473, "HSE06": 4.58, "dielectric-dependent hybrid": 5.769, "that hybrid with spin–orbit coupling": 5.769}, "structure_before_relaxing_A": {"symbols": ["O", "O", "O", "O", "O", "O", "O", "O", "O", "O", "O", "O", "In", "Al", "Al", "Al", "Al", "Ga", "Ga", "Ga"], "cell": [[14.720552, 0.0, 0.0], [0.0, 3.021, 0.0], [3.4063, 0.0, 4.653538]], "positions": [[3.285822, 0.0, 1.009818], [10.646098, 1.5105, 1.009818], [13.041047, 0.0, 1.023778], [5.680771, 1.5105, 1.023778], [8.204063, 0.0, 1.233187], [15.564339, 1.5105, 1.233187], [9.922788, 0.0, 3.42035], [2.562512, 1.5105, 3.42035], [5.085805, 0.0, 3.629759], [12.446081, 1.5105, 3.629759], [14.841029, 0.0, 3.64372], [7.480753, 1.5105, 3.64372], [5.025425, 0.0, 0.027921], [12.385701, 1.5105, 0.027921], [13.101426, 0.0, 4.625616], [5.74115, 1.5105, 4.625616], [14.707127, 0.0, 1.791612], [7.346852, 1.5105, 1.791612], [3.419724, 0.0, 2.861926], [10.78, 1.5105, 2.861926]]}, "structure_after_relaxing_A": {"symbols": ["O", "O", "O", "O", "O", "O", "O", "O", "O", "O", "O", "O", "In", "Al", "Al", "Al", "Al", "Ga", "Ga", "Ga"], "cell": [[14.720552, 0.0, 0.0], [0.0, 3.021, 0.0], [3.448173, 0.0, 4.656591]], "positions": [[3.083773, 0.0, 1.041761], [10.750941, 1.5105, 0.931721], [13.069028, 0.0, 0.981753], [5.761605, 1.5105, 1.189765], [8.374576, 0.0, 1.193843], [15.446603, 1.5105, 1.262656], [10.140069, 0.0, 3.344951], [2.496832, 1.5105, 3.457069], [4.967331, 0.0, 3.76311], [12.601926, 1.5105, 3.678362], [14.878855, 0.0, 3.60788], [7.322133, 1.5105, 3.608914], [5.01399, 0.0, -0.01356], [12.395027, 1.5105, -0.010257], [13.257564, 0.0, 4.618507], [5.610166, 1.5105, 4.691031], [14.668768, 0.0, 1.793703], [7.47698, 1.5105, 1.754847], [3.357873, 0.0, 2.889925], [11.013206, 1.5105, 2.779929]]}}], "superlattice": {"thicknesses_A": {"β-Al₀.₇₅In₀.₅Ga₀.₇₅O₃": 14.4, "β-AlIn₀.₂₅Ga₀.₇₅O₃": 14.0}, "atoms_held": [1, 4, 7, 10, 13, 16, 19, 22, 25, 28, 31, 34, 37, 40, 43, 46, 49, 52, 55, 58, 61, 64, 67, 70, 73, 76, 79, 82, 85, 88, 91, 94, 97, 100, 103, 106, 109, 112, 115, 118], "structure_before_relaxing_A": {"symbols": ["O", "O", "O", "O", "O", "O", "O", "O", "O", "O", "O", "O", "O", "O", "O", "O", "O", "O", "O", "O", "O", "O", "O", "O", "O", "O", "O", "O", "O", "O", "O", "O", "O", "O", "O", "O", "In", "In", "In", "Al", "Al", "Al", "In", "In", "In", "Al", "Al", "Al", "Al", "Al", "Al", "Ga", "Ga", "Ga", "Ga", "Ga", "Ga", "Ga", "Ga", "Ga", "O", "O", "O", "O", "O", "O", "O", "O", "O", "O", "O", "O", "O", "O", "O", "O", "O", "O", "O", "O", "O", "O", "O", "O", "O", "O", "O", "O", "O", "O", "O", "O", "O", "O", "O", "O", "In", "In", "In", "Al", "Al", "Al", "Al", "Al", "Al", "Al", "Al", "Al", "Al", "Al", "Al", "Ga", "Ga", "Ga", "Ga", "Ga", "Ga", "Ga", "Ga", "Ga"], "cell": [[14.720552, 0.0, 0.0], [0.0, 3.021, 0.0], [5.915443, 0.0, 28.409262]], "positions": [[3.088119, 0.0, 1.103793], [6.518611, 0.0, 5.916956], [9.949103, 0.0, 10.730119], [10.882227, 1.5105, 0.9889], [14.312719, 1.5105, 5.802063], [3.022659, 1.5105, 10.615226], [13.198685, 0.0, 0.923613], [1.908625, 0.0, 5.736776], [5.339117, 0.0, 10.549939], [5.612308, 1.5105, 1.307725], [9.0428, 1.5105, 6.120888], [12.473292, 1.5105, 10.934051], [8.126839, 0.0, 1.349689], [11.557331, 0.0, 6.162852], [14.987823, 0.0, 10.976015], [0.778456, 1.5105, 1.310783], [4.208948, 1.5105, 6.123946], [7.63944, 1.5105, 10.937109], [10.009714, 0.0, 3.432988], [13.440206, 0.0, 8.246151], [16.870698, 0.0, 13.059314], [2.603629, 1.5105, 3.54085], [6.034121, 1.5105, 8.354013], [9.464613, 1.5105, 13.167176], [5.005598, 0.0, 3.927808], [8.43609, 0.0, 8.740971], [11.866582, 0.0, 13.554134], [12.518515, 1.5105, 3.512717], [15.949007, 1.5105, 8.32588], [4.658947, 1.5105, 13.139043], [15.043918, 0.0, 3.659444], [3.753858, 0.0, 8.472607], [7.18435, 0.0, 13.28577], [7.284641, 1.5105, 3.814773], [10.715133, 1.5105, 8.627936], [14.145625, 1.5105, 13.441099], [4.981804, 0.0, 0.031906], [8.412296, 0.0, 4.845069], [11.842788, 0.0, 9.658232], [18.46869, 1.5105, 28.363921], [1.263187, 1.5105, 4.767822], [4.693679, 1.5105, 9.580985], [13.180099, 0.0, 4.760262], [16.610591, 0.0, 9.573425], [5.320531, 0.0, 14.386588], [5.596712, 1.5105, 4.902301], [9.027204, 1.5105, 9.715464], [12.457696, 1.5105, 14.528627], [14.741992, 0.0, 1.848398], [3.451932, 0.0, 6.661561], [6.882424, 0.0, 11.474724], [7.282135, 1.5105, 1.979466], [10.712627, 1.5105, 6.792629], [14.143119, 1.5105, 11.605792], [3.437022, 0.0, 2.956613], [6.867514, 0.0, 7.769776], [10.298006, 0.0, 12.582939], [10.864226, 1.5105, 2.824944], [14.294718, 1.5105, 7.638107], [3.004658, 1.5105, 12.45127], [13.375249, 0.0, 15.48125], [16.823422, 0.0, 20.137841], [5.551043, 0.0, 24.794432], [6.321865, 1.5105, 15.37121], [9.770038, 1.5105, 20.027801], [13.218211, 1.5105, 24.684392], [8.639952, 0.0, 15.421242], [12.088125, 0.0, 20.077833], [15.536298, 0.0, 24.734424], [16.053081, 1.5105, 15.629254], [4.780702, 1.5105, 20.285845], [8.228875, 1.5105, 24.942436], [3.9455, 0.0, 15.633332], [7.393673, 0.0, 20.289923], [10.841846, 0.0, 24.946514], [11.017527, 1.5105, 15.702145], [14.4657, 1.5105, 20.358736], [17.913873, 1.5105, 25.015327], [5.710993, 0.0, 17.78444], [9.159166, 0.0, 22.441031], [12.607339, 0.0, 27.097622], [12.788308, 1.5105, 17.896558], [16.236481, 1.5105, 22.553149], [19.684654, 1.5105, 27.20974], [15.258807, 0.0, 18.202599], [18.70698, 0.0, 22.85919], [7.434601, 0.0, 27.515781], [8.17285, 1.5105, 18.117851], [11.621023, 1.5105, 22.774442], [15.069196, 1.5105, 27.431033], [10.449779, 0.0, 18.047369], [13.897952, 0.0, 22.70396], [17.346125, 0.0, 27.360551], [17.613609, 1.5105, 18.048403], [6.34123, 1.5105, 22.704994], [9.789403, 1.5105, 27.361585], [15.305466, 0.0, 14.425929], [4.033087, 0.0, 19.08252], [7.48126, 0.0, 23.739111], [7.965951, 1.5105, 14.429232], [11.414124, 1.5105, 19.085823], [14.862297, 1.5105, 23.742414], [8.828488, 0.0, 19.057996], [12.276661, 0.0, 23.714587], [15.724834, 0.0, 28.371178], [15.901642, 1.5105, 19.13052], [19.349815, 1.5105, 23.787111], [2.161993, 1.5105, 0.03444], [10.239692, 0.0, 16.233192], [13.687865, 0.0, 20.889783], [17.136038, 0.0, 25.546374], [17.768456, 1.5105, 16.194336], [6.496077, 1.5105, 20.850927], [9.94425, 1.5105, 25.507518], [13.649349, 0.0, 17.329414], [17.097522, 0.0, 21.986005], [5.825143, 0.0, 26.642596], [6.58413, 1.5105, 17.219418], [10.032303, 1.5105, 21.876009], [13.480476, 1.5105, 26.5326]]}, "structure_after_relaxing_A": {"symbols": ["O", "O", "O", "O", "O", "O", "O", "O", "O", "O", "O", "O", "O", "O", "O", "O", "O", "O", "O", "O", "O", "O", "O", "O", "O", "O", "O", "O", "O", "O", "O", "O", "O", "O", "O", "O", "In", "In", "In", "Al", "Al", "Al", "In", "In", "In", "Al", "Al", "Al", "Al", "Al", "Al", "Ga", "Ga", "Ga", "Ga", "Ga", "Ga", "Ga", "Ga", "Ga", "O", "O", "O", "O", "O", "O", "O", "O", "O", "O", "O", "O", "O", "O", "O", "O", "O", "O", "O", "O", "O", "O", "O", "O", "O", "O", "O", "O", "O", "O", "O", "O", "O", "O", "O", "O", "In", "In", "In", "Al", "Al", "Al", "Al", "Al", "Al", "Al", "Al", "Al", "Al", "Al", "Al", "Ga", "Ga", "Ga", "Ga", "Ga", "Ga", "Ga", "Ga", "Ga"], "cell": [[14.720552, 0.0, 0.0], [0.0, 3.021, 0.0], [5.915443, 0.0, 28.409262]], "positions": [[3.116896, 0.0, 1.101915], [6.518611, 0.0, 5.916956], [9.940428, -0.0, 10.715807], [10.72337, 1.5105, 0.957398], [14.312719, 1.5105, 5.802063], [3.024989, 1.5105, 10.606763], [13.115001, -0.0, 0.985262], [1.908625, 0.0, 5.736776], [5.330612, -0.0, 10.541529], [5.767546, 1.5105, 1.278457], [9.0428, 1.5105, 6.120888], [12.44998, 1.5105, 10.92262], [8.36509, 0.0, 1.272322], [11.557331, 0.0, 6.162852], [14.976243, -0.0, 10.954773], [0.755141, 1.5105, 1.303244], [4.208948, 1.5105, 6.123946], [7.636055, 1.5105, 10.927499], [10.042161, 0.0, 3.479789], [13.440206, 0.0, 8.246151], [16.879429, -0.0, 13.024832], [2.598541, 1.5105, 3.534602], [6.034121, 1.5105, 8.354013], [9.467804, 1.5105, 13.153155], [5.002899, -0.0, 3.929706], [8.43609, 0.0, 8.740971], [11.847821, -0.0, 13.518385], [12.507622, 1.5105, 3.489503], [15.949007, 1.5105, 8.32588], [4.685005, 1.5105, 13.131489], [15.039854, -0.0, 3.659342], [3.753858, 0.0, 8.472607], [7.199033, -0.0, 13.255142], [7.330031, 1.5105, 3.751368], [10.715133, 1.5105, 8.627936], [14.115659, 1.5105, 13.394982], [5.033753, 0.0, 0.050222], [8.412296, 0.0, 4.845069], [11.838341, -0.0, 9.638143], [18.338441, 1.5105, 28.450906], [1.263187, 1.5105, 4.767822], [4.68563, 1.5105, 9.566238], [13.165381, -0.0, 4.744071], [16.610591, 0.0, 9.573425], [5.355835, 0.0, 14.382669], [5.601927, 1.5105, 4.881776], [9.027204, 1.5105, 9.715464], [12.437927, 1.5105, 14.478111], [14.711154, -0.0, 1.852966], [3.451932, 0.0, 6.661561], [6.873858, -0.0, 11.449548], [7.473962, 1.5105, 1.886487], [10.712627, 1.5105, 6.792629], [14.126996, 1.5105, 11.562716], [3.435806, 0.0, 2.961864], [6.867514, 0.0, 7.769776], [10.286795, -0.0, 12.550739], [10.837846, 1.5105, 2.801124], [14.294718, 1.5105, 7.638107], [3.032129, 1.5105, 12.440772], [13.350452, -0.0, 15.482956], [16.823422, 0.0, 20.137841], [5.560004, 0.0, 24.805962], [6.505439, 1.5105, 15.40247], [9.770038, 1.5105, 20.027801], [13.221118, 1.5105, 24.693292], [8.742406, 0.0, 15.344493], [12.088125, 0.0, 20.077833], [15.545726, 0.0, 24.743668], [15.887609, 1.5105, 15.65476], [4.780702, 1.5105, 20.285845], [8.245284, 1.5105, 24.955038], [3.696952, -0.0, 15.700759], [7.393673, 0.0, 20.289923], [10.845036, 0.0, 24.955281], [11.051218, 1.5105, 15.714821], [14.4657, 1.5105, 20.358736], [17.916604, 1.5105, 25.023877], [5.68002, -0.0, 17.731295], [9.159166, 0.0, 22.441031], [12.591171, -0.0, 27.119618], [12.796502, 1.5105, 17.90476], [16.236481, 1.5105, 22.553149], [19.687005, 1.5105, 27.215579], [15.263484, 0.0, 18.204675], [18.70698, 0.0, 22.85919], [7.454406, 0.0, 27.554632], [8.182948, 1.5105, 18.136442], [11.621023, 1.5105, 22.774442], [15.038175, 1.5105, 27.462798], [10.4533, 0.0, 18.047988], [13.897952, 0.0, 22.70396], [17.331437, 0.0, 27.390124], [17.573487, 1.5105, 18.109305], [6.34123, 1.5105, 22.704994], [9.816632, 1.5105, 27.401691], [15.250412, -0.0, 14.398021], [4.033087, 0.0, 19.08252], [7.485333, 0.0, 23.758481], [8.109723, 1.5105, 14.343009], [11.414124, 1.5105, 19.085823], [14.870856, 1.5105, 23.758881], [8.8442, 0.0, 19.074214], [12.276661, 0.0, 23.714587], [15.701557, -0.0, 28.389309], [15.893269, 1.5105, 19.157472], [19.349815, 1.5105, 23.787111], [2.181986, 1.5105, 0.085928], [10.280198, 0.0, 16.227993], [13.687865, 0.0, 20.889783], [17.145661, 0.0, 25.572833], [17.565209, 1.5105, 16.283247], [6.496077, 1.5105, 20.850927], [9.95708, 1.5105, 25.545089], [13.655094, 0.0, 17.323883], [17.097522, 0.0, 21.986005], [5.84127, 0.0, 26.671284], [6.609878, 1.5105, 17.247564], [10.032303, 1.5105, 21.876009], [13.459154, 1.5105, 26.548737]]}}, "run_times": ["r²SCAN relaxation of a strained layer in the DFT code, 2 runs (20 atoms): 53 to 115 s each on 16 vCPUs (AMD EPYC, Intel Xeon).", "r²SCAN bands and permittivity of a strained layer in the DFT code, 2 runs (20 atoms): 45 to 143 s each on 16 vCPUs (AMD EPYC).", "r²SCAN, HSE06, dielectric-dependent hybrid and spin–orbit levels of a strained layer in the DFT code, 2 runs (20 atoms): 49 to 136 s each on 16 vCPUs (AMD EPYC).", "r²SCAN relaxation of the superlattice (120 atoms): 51 s on 16 vCPUs (AMD EPYC)."]}